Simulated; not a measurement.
{"formula": "Tl3Cd2MnCl9", "space_group": "P-3m1", "property": "magnetic ordering temperature, exchange couplings and magnons", "method": {"name": "r²SCAN+U+rVV10 (U = 1.7 eV on Mn) fit to collinear orders' energies, with a classical Monte Carlo", "program": "The DFT code and UppASD 6.0.2", "known_error": "On oxides and fluorides with a U it was mostly too low, and came within a quarter of the measured ordering temperature for 7 of 9 in our first test but only 1 of 11 in a second, where it gave 0.1 to 2 times the measured one, and it was far too high for a ferromagnetic iodide."}, "notes": ["These values belong to the calculated collinear order, which may well not be the real one, and another order would have others.", "The couplings are from the energies of collinear orders, with the relaxed crystal held. 6 runs were made, in cells of up to 30 atoms. The k-meshes have 16 to 36 points.", "The model leaves out anisotropy, which can hold a collinear order against a small gain.", "The Curie–Weiss temperature is much rougher than an ordering temperature, and can have the wrong sign where couplings compete.", "A coupling's neighbours are the number of such pairs that an atom of its first site has, on average.", "With the same couplings, quantum spins S would have mean-field and Curie–Weiss temperatures (S + 1)/S times as large as these classical ones.", "With a U the couplings and magnons may still be too strong. Classical spins order too low, which can hide that in the temperature.", "The values leave out spin–orbit coupling.", "The remaining notes are on the crystal's structure and ground state.", "In our tests on five chlorides and bromides, the gap in r²SCAN with a U was up to 1.5 eV too narrow.", "r²SCAN+U+rVV10 can choose the wrong magnetic order, or give one to a crystal that really has none."], "caution": "Some of these results are doubtful; see the notes after them.", "structure": {"cell": {"a": 7.204, "c": 8.822}, "sites": [["Tl", "1a", 0, 0, 0], ["Tl", "2d", "1/3", "2/3", 0.3296], ["Cd", "2d", "1/3", "2/3", 0.8276], ["Mn", "1b", 0, 0, 0.5], ["Cl", "3e", 0.5, 0, 0], ["Cl", "6i", 0.1633, 0.8367, 0.6628]], "relaxed_in": "r²SCAN+U+rVV10 (U = 1.7 eV on Mn)", "starting_structure": "a calculated one from the Alexandria database"}, "values": {"neel_temperature_K": null, "mean_field_temperature_K": null, "curie_weiss_temperature_K": -29, "model_keeps_the_order": false, "magnon_bandwidth_meV": null, "mean_spins_with_what_they_induce_μB": {"Mn": 5.0}, "chief_couplings": [{"pair": "Mn–Mn", "distance_Å": 7.2, "neighbours": 6, "spins": "67% opposed", "J_meV": -1.21}, {"pair": "Mn–Mn", "distance_Å": 8.82, "neighbours": 2, "spins": "opposed", "J_meV": -0.16}]}, "ground_state": {"method": "r²SCAN+U+rVV10", "program": "dft", "energy_above_hull_meV_per_atom": 43, "magnetic_order": "antiferromagnetic"}, "notes_on_the_results": {"notes": ["They are fitted to E = −Σ J e·e over pairs of unit vectors, so a positive J favours parallel spins. There are 2 couplings, out to 8.8 Å, which take in those of longer bonds. The fit misses the energies by 0.04 meV per spin, where those energies span 5.2 meV per spin.", "All of one atom's couplings add up to: Mn +2.75 meV. In such a sum each counts as positive where it favours this order. In the model, parallel spins lie 5.2 meV per spin above this order, with the structure held.", "Cooled in UppASD, the model ends in a spiral or canted state, 0.61 meV per spin below this order. That gain is 30.6% of the cooled state's energy. In that state the Mn–Mn pairs at 7.20 Å that are parallel in this order have a mean cosine of −0.50, and the Mn–Mn pairs at 7.20 Å that are opposed in this order have a mean cosine of −0.50.", "In a classical Monte Carlo (UppASD) the cooled state orders at 7.0 K, against 15 K in mean field. Since that state isn't the collinear order that was calculated, neither of its temperatures is given as a value."]}, "run_times": {"this_property": ["r²SCAN+U+rVV10 single point, 6 runs (30 atoms, spin-polarised): from 9 s (16 k-points) to 32 s (36 k-points) on 16 vCPUs (Intel Xeon), summing to 2.0 min.", "UppASD, classical Heisenberg Monte Carlo temperature scan with the model's ground state (2 spins and 8 couplings per cell, supercells of some thousands of spins): 48 s on 16 vCPUs (AMD EPYC).", "Together these used 45 vCPU-minutes."]}}